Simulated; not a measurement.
{"formula": "Bi4Po3S3", "space_group": "R3m", "property": "Bader charges", "method": {"name": "r²SCAN+rVV10, with Bader's analysis of the density", "program": "our DFT code", "known_error": "In our tests on over 100 crystals, our DFT code's and VASP's mean charges of an element differed by 0.01 e in the median, and by about 0.3 e at most, in perchlorates, where our DFT code's match a calculation with all the electrons."}, "notes": ["Sites are numbered by element in the order of the structure's list, and are given only where an element's atoms differ by 0.05 e or more.", "A Bader charge is not an oxidation state: in a salt it's usually smaller, and in an alloy it also counts how the atoms share the space.", "Our own script averages the atoms' charges, and gives any maximum of the density on a bond between two like atoms of a non-metal or metalloid to those atoms.", "The values leave out spin–orbit coupling.", "The remaining notes are on the crystal's structure and ground state.", "Nearly all the compounds of Po from which the hull is built are copies of like elements' compounds, so a missing competing phase is likelier than usual.", "Without spin–orbit coupling, the gap in r²SCAN+rVV10 of a compound of Pb, Bi or Po can be far wider than the real one, as it is in PbTe and Bi₂Te₃.", "With spin–orbit coupling a gap in r²SCAN+rVV10 is usually too narrow, so it needn't be nearer the real one than the gap without."], "structure": {"cell": {"a": 4.245, "c": 59.663}, "sites": [["Bi", "3a", 0, 0, 0], ["Bi", "3a", 0, 0, 0.1011], ["Bi", "3a", 0, 0, 0.493], ["Bi", "3a", 0, 0, 0.6085], ["Po", "3a", 0, 0, 0.1913], ["Po", "3a", 0, 0, 0.698], ["Po", "3a", 0, 0, 0.9099], ["S", "3a", 0, 0, 0.3033], ["S", "3a", 0, 0, 0.4123], ["S", "3a", 0, 0, 0.7965]], "relaxed_in": "r²SCAN+rVV10", "starting_structure": "a guess, made by putting other elements into another crystal's structure, with its cell estimated from like compounds, by learned potentials and a fit to DFT's volumes"}, "values": {"mean_charges_e": {"Bi": 0.94, "Po": -0.29, "S": -0.96}, "charges_of_unlike_sites_e": {"Bi1": 0.79, "Bi2": 1.32, "Bi3": 0.79, "Bi4": 0.86, "Po1": -0.27, "Po2": -0.23, "Po3": -0.37, "S1": -0.99, "S2": -0.88, "S3": -1.0}, "mean_basin_volumes_Å3": {"Bi": 25.6, "Po": 41.1, "S": 28.2}}, "ground_state": {"method": "r²SCAN+rVV10", "program": "our DFT code", "energy_above_hull_meV_per_atom": 15, "magnetic_order": "none"}, "notes_on_the_results": {"notes": ["The remaining notes are on the crystal's structure and ground state.", "Spin–orbit coupling takes the ground state's density of states at the Fermi level from 0.00 to 0.05 per eV per atom."]}, "run_times": {"this_property": ["Our DFT code, r²SCAN+rVV10 single point with Bader charges (10 atoms, 169 k-points): 66 s on 4 vCPUs (Intel Xeon)."]}}